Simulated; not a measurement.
{"property": "formation energy and charge levels of a defect in a 2D semiconductor or insulator", "host": "monolayer MoS₂ (2H) under 4% biaxial tension", "formula": "MoS2", "defect": "Ni on a site of Mo", "symbol": "Ni_Mo", "series": ["Atoms on a site of Mo, in monolayer MoS₂ under 4% biaxial tension, with what is put in changing", "Ni_Mo in monolayer MoS₂, with the biaxial strain changing"], "method": "Plane-wave PAW DFT in our DFT code, on a free-standing monolayer that repeats only in its plane, with no symmetry and no vibrations. r²SCAN+rVV10 made 103 rough relaxations in a cell of 48 sites at one k-point, from different sites, remade bonds, random moves and net spins, and from the lowest neutral shapes among 120 relaxations in a learned potential. The search had no starts from the learned potential PET-MAD. In 3,051 other cases its starts gave a neutral form over 0.1 eV (4% of a typical gap) below the other first starts' in 1.0%, and such a form of another defect in 2.4%. That test covered only neutral states. r²SCAN+rVV10 relaxed the lowest few at each charge in the main cell of 108 sites at Γ, and HSE06, which has no dispersion here, relaxed the lowest few of those, and each charge's shape at the next. r²SCAN+rVV10 also tried HSE06's lowest. rev-vdW-DF2 relaxed only r²SCAN+rVV10's lowest, or failing that HSE06's. Each of these three functionals has its own lattice, which is strained and held. Forces were brought under 0.025 eV/Å. The charges from −2 to +2 were tried. The screened hybrid is a single point on HSE06's structure. It is r²SCAN with a share of exact exchange that follows the sheet's calculated screening, from 5% at short range to 100% at long range. Spin–orbit coupling is only in the values that name it, which are single points with any moment along the normal. Each listed charge's lowest state in the main cell was tested by our DFT code's search for lower electronic states. A charged cell is corrected to a lone defect by our own form of the dielectric-slab correction (after Komsa and others, Phys. Rev. X 4, 031044), with r²SCAN+rVV10's static polarisabilities and the far atoms' potentials.", "lab_check_and_known_error": "This kind missed its lab check for levels, sites and ionisation energies, and passed it for the type of doping. The levels were measured by tunnelling in Mo and W dichalcogenides on substrates, while these sheets are free, and are themselves uncertain by 0.1 to 0.35 eV. With spin–orbit shifts added, HSE06's one-electron levels missed 21 measured depths by 0.30 eV on average (14% of the gap, against a mark of 10%), mostly by being shallower, and ordered 87% of clearly different pairs rightly. Its charge transition levels missed 12 by 0.29 eV (15%), the screened hybrid's by 0.27 (14%), and both ordered only 55% rightly. HSE06 had the measured type of doping in 24 of 26 cases, and the site, shape or spin in 10 of 14, some of them measured on thicker crystals, and two hosts' ionisation energies missed by 3% on average. Before doubtful measurements were set aside those were 25 of 29, 10 of 15 and, for three hosts, 6%. No formation energy was checked against a measurement. In r²SCAN+rVV10, and mostly in Mo and W dichalcogenides, a cell about twice as large moved formation energies and levels by 0.02 eV on average (under 1% of the mean energy or gap), though a shallow carrier's can move by 0.2. In that functional VASP repeated 49 formation energies to 0.02 eV on average (0.7% of their mean size), and 99 levels to under 0.01 eV (0.3% of the gap). In 59 cases from across this kind, a search with three times the starts found an HSE06 state that was over 0.1 eV lower (4% of a typical gap) at 10 of 195 charges, by up to 0.85 eV, though at none in a Mo or W dichalcogenide.", "definitions": "A defect counts as named while its guests stay near their sites and no other atom leaves its own by most of a bond. Other defects of the same atoms, such as swaps, weren't searched in full. Charge transition levels are thermodynamic, between the lowest shapes and spins found at each charge, and include the weakly screened energy of charging a sheet in vacuum. Of the band gaps, only the screened hybrid's and G₀W₀'s have that energy too, so a level just beyond another method's edge (a negative depth) can be inside a free sheet's gap. The screened hybrid's depths can be a few tenths of an eV too large, as its gap is mostly wider than G₀W₀'s and lacks spin–orbit coupling. A substrate or a dielectric would narrow the gap, and make donors and acceptors shallower. A carrier spreads over the cell if its mean weight on the outer half of the atoms is over 60% of that on all. A charge that is only such a carrier isn't counted, and a method that doesn't hold a charge has no value for its levels. A defect that is positive at mid-gap acts as a donor, and one that is negative as an acceptor, while a neutral one may still be a deep trap. There two charges are given where a level lies within 0.1 eV, and a neutral defect's spread carrier counts as given up. The screening length is 2π times the in-plane polarisability. One-electron levels are Kohn–Sham eigenvalues above that method's valence band, aligned by the far atoms with no charge correction. They're among the ten bands on either side of the last filled one, less those that spread over the cell. Without spin or spin–orbit coupling each holds two electrons. HSE06's solid reservoirs have r²SCAN+rVV10's cells, which are scaled to its own minimum unless they hold layers, chains or molecules. In a limit that is rich in one of the host's elements, the monolayer sets the other's, and no further compound is considered. A method in which the monolayer is unstable against its elements has no such limits. Heights count from the bent sheet, and nearest atoms are in Å from the defect's middle, with z along the normal. Moments are Hirshfeld's. A small v is a vacancy.", "notes": ["The functionals differ over magnetic metals, and HSE06 suits them least, so formation energies from metallic Ni are less sure, though the levels don't rest on that. In HSE06, r²SCAN+rVV10 and rev-vdW-DF2 that metal has 0.9, 0.7 and 0.6 μB, and a cohesion of 3.4, 4.8 and 4.9 eV an atom.", "Ni_Mo(+1) has another spin within 0.05 eV in HSE06, so its spin is undecided.", "Ni_Mo(+1) has opposed moments in HSE06, which favours them, so it may be a broken-symmetry stand-in for the true spin state. Its largest moment is 0.7 μB there, and 0.5 in r²SCAN+rVV10.", "Ni_Mo(0) has opposed moments in HSE06, which favours them, so it may be a broken-symmetry stand-in for the true spin state. Its largest moment is 0.8 μB there, and 0.6 in r²SCAN+rVV10.", "Ni_Mo(-1) is counted, in r²SCAN+rVV10 and the runs that start from it, with another shape. There: One Ni lies 0.82 Å sideways from a site of Mo, with 4 S at 2.21 Å and 2 Mo at 2.76 Å. From it, that site's other neighbours are 2 S at 3.34 Å.", "Ni_Mo(-1) has opposed moments in HSE06, which favours them, so it may be a broken-symmetry stand-in for the true spin state. Its largest moment is 0.6 μB there, and 0.5 in r²SCAN+rVV10.", "Ni_Mo(-2) has opposed moments in HSE06, which favours them, so it may be a broken-symmetry stand-in for the true spin state. Its largest moment is 0.7 μB there, and 0.5 in r²SCAN+rVV10.", "In HSE06 the level to the charge +2 lies well inside the valence band, and isn't listed."], "host_values": {"lattice_constants_Å": {"HSE06": [3.276], "r²SCAN+rVV10": [3.299], "rev-vdW-DF2": [3.297]}, "bonds_in_HSE06_Å": {"Mo–S": [2.42]}, "band_gap_eV": {"HSE06": 1.29, "screened hybrid": 1.76, "r²SCAN+rVV10": 0.88, "rev-vdW-DF2": 0.9, "r²SCAN+rVV10 with spin–orbit coupling": 0.88}, "valence_band_from_the_vacuum_eV": {"HSE06": -6.16, "screened hybrid": -6.36, "r²SCAN+rVV10": -5.9, "rev-vdW-DF2": -5.94, "r²SCAN+rVV10 with spin–orbit coupling": -5.9}, "static_screening_length_in_r²SCAN+rVV10_Å": 46.4, "formation_energy_eV_per_formula_unit": {"HSE06": -2.77, "r²SCAN+rVV10": -2.63, "rev-vdW-DF2": -2.54}}, "formation_energy_when_neutral_eV": {"from fcc Ni and bcc Mo": {"HSE06": 4.03, "r²SCAN+rVV10": 4.01, "rev-vdW-DF2": 4.05}, "on the two limits": "They are lower bounds, since a guest's own compounds with the host's elements may form first, which can raise them by several eV.", "Mo-rich, with Ni from fcc Ni": {"HSE06": 4.03, "r²SCAN+rVV10": 4.01, "rev-vdW-DF2": 4.05}, "S-rich, with Ni from fcc Ni": {"HSE06": 1.25, "r²SCAN+rVV10": 1.38, "rev-vdW-DF2": 1.51}}, "charge_with_the_Fermi_level_at_mid_gap": {"HSE06": "0", "screened hybrid": "0", "r²SCAN+rVV10": "0", "rev-vdW-DF2": "0"}, "charges_stable_within_the_gap": {"HSE06": [0, -1], "screened hybrid": [1, 0, -1]}, "charge_transition_levels": [{"transition": "(+1/0)", "from_the_vacuum_eV": {"HSE06": -6.25, "screened hybrid": -6.17, "r²SCAN+rVV10": -6.12, "rev-vdW-DF2": -6.18, "r²SCAN+rVV10 with spin–orbit coupling": -6.12}, "above_the_valence_band_eV": {"HSE06": -0.1, "screened hybrid": 0.2, "r²SCAN+rVV10": -0.22, "rev-vdW-DF2": -0.24, "r²SCAN+rVV10 with spin–orbit coupling": -0.22}, "below_the_conduction_band_eV": {"HSE06": 1.38, "screened hybrid": 1.56, "r²SCAN+rVV10": 1.1, "rev-vdW-DF2": 1.14, "r²SCAN+rVV10 with spin–orbit coupling": 1.1}}, {"transition": "(0/-1)", "caution": "Some of these results are doubtful; see the notes after them.", "from_the_vacuum_eV": {"HSE06": -5.19, "screened hybrid": -5.14, "r²SCAN+rVV10": -5.18, "rev-vdW-DF2": -5.22, "r²SCAN+rVV10 with spin–orbit coupling": -5.19}, "above_the_valence_band_eV": {"HSE06": 0.97, "screened hybrid": 1.23, "r²SCAN+rVV10": 0.72, "rev-vdW-DF2": 0.72, "r²SCAN+rVV10 with spin–orbit coupling": 0.71}, "below_the_conduction_band_eV": {"HSE06": 0.32, "screened hybrid": 0.53, "r²SCAN+rVV10": 0.16, "rev-vdW-DF2": 0.18, "r²SCAN+rVV10 with spin–orbit coupling": 0.16}, "notes_on_the_results": {"caution": ["At the charge -1, r²SCAN+rVV10 has another shape or spin than HSE06, and rev-vdW-DF2 starts from that."]}}, {"transition": "(-1/-2)", "caution": "Some of these results are doubtful; see the notes after them.", "from_the_vacuum_eV": {"HSE06": -4.31, "screened hybrid": -4.43, "r²SCAN+rVV10": -4.4, "rev-vdW-DF2": -4.41, "r²SCAN+rVV10 with spin–orbit coupling": -4.4}, "above_the_valence_band_eV": {"HSE06": 1.85, "screened hybrid": 1.93, "r²SCAN+rVV10": 1.5, "rev-vdW-DF2": 1.53, "r²SCAN+rVV10 with spin–orbit coupling": 1.5}, "below_the_conduction_band_eV": {"HSE06": -0.56, "screened hybrid": -0.17, "r²SCAN+rVV10": -0.62, "rev-vdW-DF2": -0.62, "r²SCAN+rVV10 with spin–orbit coupling": -0.62}, "notes_on_the_results": {"caution": ["At the charge -1, r²SCAN+rVV10 has another shape or spin than HSE06, and rev-vdW-DF2 starts from that."]}}], "agreement_of_the_methods": "HSE06, r²SCAN+rVV10 and rev-vdW-DF2 agree on the sign of the formation energy from the elements, and span 0.04 eV, or 1% of the largest. HSE06, screened hybrid, r²SCAN+rVV10 and rev-vdW-DF2 agree on its charge at mid-gap. From the vacuum, the 4 functionals' (+1/0) levels span 0.13 eV, or 10% of HSE06's gap. From the vacuum, the 4 functionals' (0/-1) levels span 0.08 eV, or 6% of HSE06's gap. From the vacuum, the 4 functionals' (-1/-2) levels span 0.12 eV, or 9% of HSE06's gap.", "states": [{"charge": 1, "method": "HSE06", "net_spin_μB": 1, "structure": "One S lies 1.13 Å inwards and 0.43 Å sideways from a site of S, with 1 S at 2.03 Å, 1 Ni at 2.27 Å and 2 Mo at 2.42 Å. One Ni lies 0.09 Å along the normal and 0.80 Å sideways from a site of Mo, with 5 S at 2.24 (×4) and 2.27 Å and 2 Mo at 2.75 Å. From it, that site's other neighbours are 1 S at 3.35 Å. Those two sites are 2.42 Å apart.", "largest_moments_μB": ["Mo 0.67", "Mo 0.66", "Mo -0.45", "Mo 0.18", "Ni -0.10", "Mo -0.07", "Mo -0.06"], "Bader_charges_e": ["S -0.38", "Ni +0.50"], "one_electron_levels_in_the_gap_eV": {"HSE06": ["0.59: up, empty, 61% on Mo, 29% on S, 11% on Ni", "0.64: down, empty, 68% on Mo, 28% on S", "0.81: down, empty, 58% on Mo, 33% on S, 9% on Ni"], "r²SCAN+rVV10 with spin–orbit coupling": ["0.23 (×2): empty", "0.38: empty", "0.69: empty", "0.86: empty"]}, "charge_correction_eV": 0.73, "nearest_atoms": ["S -0.01 0.61 -0.35", "Ni 0.01 -1.65 -0.10", "S -0.01 1.26 1.58", "S -1.64 -1.87 1.39", "S -1.71 -1.91 -1.50", "S 1.65 -1.88 1.41", "S 1.72 -1.92 -1.52", "Mo 1.75 2.18 0.14", "Mo -1.77 2.19 0.14", "Mo 1.71 -3.81 -0.04", "Mo -1.72 -3.80 -0.04", "S -3.26 1.07 -1.45", "S 3.26 1.05 -1.45", "S 1.65 3.94 -1.45", "S -1.66 3.95 -1.45", "Mo 3.36 -0.89 0.00", "Mo -3.37 -0.89 0.00", "S 0.00 -4.71 -1.54", "S 0.00 -4.69 1.47"], "next_states_found": [{"higher_by_eV": {"HSE06": 0.01}, "net_spin_μB": 3, "structure": "One S lies 1.03 Å inwards and 0.37 Å sideways from a site of S, with 1 S at 2.05 Å, 1 Ni at 2.35 Å and 2 Mo at 2.42 Å. One Ni lies 0.08 Å along the normal and 0.80 Å sideways from a site of Mo, with 5 S at 2.24 (×4) and 2.35 Å and 2 Mo at 2.76 Å. From it, that site's other neighbours are 1 S at 3.31 Å. Those two sites are 2.42 Å apart."}, {"higher_by_eV": {"HSE06": 0.28}, "net_spin_μB": 3, "structure": "One Ni lies 0.70 Å sideways from a site of Mo, with 4 S at 2.23 Å and 2 Mo at 2.81 Å. From it, that site's other neighbours are 2 S at 2.95 and 2.97 Å."}]}, {"charge": 0, "method": "HSE06", "net_spin_μB": 0, "structure": "One S lies 1.11 Å inwards and 0.42 Å sideways from a site of S, with 1 S at 2.03 Å, 1 Ni at 2.29 Å and 2 Mo at 2.42 Å. One Ni lies 0.09 Å along the normal and 0.80 Å sideways from a site of Mo, with 5 S at 2.23 (×4) and 2.29 Å and 2 Mo at 2.75 Å. From it, that site's other neighbours are 1 S at 3.34 Å. Those two sites are 2.42 Å apart.", "largest_moments_μB": ["Mo -0.75", "Mo 0.75", "Mo 0.55", "Mo -0.55", "Mo 0.11", "Mo -0.11", "Mo -0.06"], "Bader_charges_e": ["S -0.36", "Ni +0.51"], "one_electron_levels_in_the_gap_eV": {"HSE06": ["0.97: up, empty, 56% on Mo, 31% on S, 12% on Ni", "0.97: down, empty, 56% on Mo, 31% on S, 12% on Ni"], "r²SCAN+rVV10 with spin–orbit coupling": ["0.51 (×2): empty"]}, "nearest_atoms": ["S 0.00 0.62 -0.37", "Ni 0.00 -1.66 -0.10", "S 0.00 1.24 1.56", "S 1.64 -1.87 1.39", "S -1.64 -1.87 1.39", "S -1.72 -1.91 -1.51", "S 1.72 -1.91 -1.51", "Mo -1.76 2.20 0.15", "Mo 1.76 2.19 0.15", "Mo 1.72 -3.80 -0.04", "Mo -1.72 -3.80 -0.04", "S 3.25 1.07 -1.45", "S -3.26 1.07 -1.44", "S -1.65 3.95 -1.45", "S 1.65 3.95 -1.46", "S 0.00 -4.70 -1.54", "Mo 3.38 -0.90 0.00", "Mo -3.38 -0.90 0.00", "S 0.00 -4.68 1.46"], "next_states_found": [{"higher_by_eV": {"HSE06": 0.07}, "net_spin_μB": 2, "structure": "One S lies 1.08 Å inwards and 0.40 Å sideways from a site of S, with 1 S at 2.04 Å, 1 Ni at 2.32 Å and 2 Mo at 2.42 Å. One Ni lies 0.08 Å along the normal and 0.81 Å sideways from a site of Mo, with 5 S at 2.23 (×3), 2.24 and 2.32 Å and 2 Mo at 2.75 Å. From it, that site's other neighbours are 1 S at 3.34 Å. Those two sites are 2.42 Å apart. Its moments are opposed (a broken-symmetry state), so this isn't a true gap between multiplets."}, {"higher_by_eV": {"HSE06": 0.17}, "net_spin_μB": 0, "structure": "One S lies 1.01 Å inwards and 0.41 Å sideways from a site of S, with 1 S at 2.04 Å, 1 Ni at 2.31 Å and 2 Mo at 2.41 Å. One Ni lies 0.11 Å along the normal and 0.79 Å sideways from a site of Mo, with 5 S at 2.23 (×4) and 2.31 Å and 2 Mo at 2.75 Å. From it, that site's other neighbours are 1 S at 3.21 Å. Those two sites are 2.42 Å apart."}]}, {"charge": -1, "method": "HSE06", "net_spin_μB": 1, "structure": "One Ni lies 0.13 Å along the normal and 0.85 Å sideways from a site of Mo, with 5 S at 2.23 (×4) and 2.47 Å and 2 Mo at 2.73 Å. From it, that site's other neighbours are 1 S at 3.19 Å. Of the host's atoms, these have drawn together: S–S from 3.02 to 2.04 Å.", "largest_moments_μB": ["Mo 0.60", "Mo 0.60", "Mo -0.51", "Mo -0.51", "Ni 0.26", "Mo 0.24", "Mo 0.24"], "Bader_charges_e": ["Ni +0.53"], "one_electron_levels_in_the_gap_eV": {"HSE06": ["0.24: up, filled, 58% on Mo, 31% on S, 12% on Ni", "0.21: down, filled, 68% on Mo, 30% on S", "1.21: down, empty, 58% on Mo, 28% on S, 13% on Ni"], "r²SCAN+rVV10 with spin–orbit coupling": ["0.05: filled", "0.09: filled", "0.20: filled", "0.62: empty", "0.70: empty", "0.81: empty"]}, "charge_correction_eV": 0.64, "nearest_atoms": ["Ni 0.00 0.00 -0.11", "S 0.00 2.42 -0.61", "S 1.64 -0.16 1.38", "S -1.64 -0.16 1.38", "S 1.72 -0.21 -1.51", "S -1.72 -0.21 -1.51", "S 0.00 2.82 1.39", "Mo 1.72 -2.12 -0.04", "Mo -1.72 -2.12 -0.04", "S 0.00 -3.02 -1.54", "Mo 3.38 0.81 -0.01", "Mo -3.38 0.81 -0.01", "S 0.00 -3.00 1.46", "Mo -1.78 3.88 0.10", "Mo 1.78 3.88 0.10"], "next_states_found": [{"higher_by_eV": {"HSE06": 0.15}, "net_spin_μB": 1, "structure": "One Ni lies 0.80 Å sideways from a site of Mo, with 4 S at 2.21 Å and 2 Mo at 2.76 Å. From it, that site's other neighbours are 2 S at 3.33 Å. Its moments are opposed (a broken-symmetry state), so this isn't a true gap between multiplets."}, {"higher_by_eV": {"HSE06": 0.19}, "net_spin_μB": 3, "structure": "One Ni lies 0.75 Å sideways from a site of Mo, with 4 S at 2.21 Å and 2 Mo at 2.79 Å. From it, that site's other neighbours are 2 S at 3.28 Å."}]}, {"charge": -2, "method": "HSE06", "net_spin_μB": 0, "structure": "One Ni lies 0.83 Å sideways from a site of Mo, with 4 S at 2.20 Å and 2 Mo at 2.74 Å. From it, that site's other neighbours are 2 S at 3.35 Å.", "largest_moments_μB": ["Mo -0.67", "Mo -0.67", "Mo 0.36", "Mo 0.36", "Ni 0.28", "Mo 0.25", "Mo 0.25"], "Bader_charges_e": ["Ni +0.57"], "one_electron_levels_in_the_gap_eV": {"HSE06": ["0.13: up, filled, 92% on S, 6% on Mo", "0.24: up, filled, 57% on Mo, 30% on S, 13% on Ni", "0.34: up, filled, 69% on Mo, 29% on S", "0.21: down, filled, 63% on Mo, 35% on S", "0.24: down, filled, 66% on Mo, 31% on S"], "r²SCAN+rVV10 with spin–orbit coupling": ["0.01: filled", "0.14: filled", "0.27: filled", "0.31: filled", "0.34: filled", "0.38: filled", "0.85: empty"]}, "charge_correction_eV": 2.79, "nearest_atoms": ["Ni 0.00 0.00 0.00", "S -0.64 1.53 1.45", "S -0.64 1.53 -1.45", "S 1.00 -1.32 1.45", "S 1.00 -1.32 -1.45", "S -2.58 -1.49 1.52", "S -2.58 -1.49 -1.51", "Mo 2.71 -0.41 0.00", "Mo 1.00 2.56 0.00", "Mo -2.34 2.51 0.00", "Mo 1.00 -3.28 0.00", "S 2.62 1.52 1.50", "S 2.62 1.52 -1.50", "Mo -4.11 -0.52 0.00", "Mo -2.51 -3.30 0.00"], "next_states_found": [{"higher_by_eV": {"HSE06": 0.09}, "net_spin_μB": 2, "structure": "One Ni lies 0.80 Å sideways from a site of Mo, with 4 S at 2.20 Å and 2 Mo at 2.77 Å. From it, that site's other neighbours are 2 S at 3.29 Å. Its moments are opposed (a broken-symmetry state), so this isn't a true gap between multiplets."}, {"higher_by_eV": {"HSE06": 0.09}, "net_spin_μB": 0, "structure": "One Ni lies 0.91 Å sideways from a site of Mo, with 4 S at 2.21 Å and 2 Mo at 2.70 Å. From it, that site's other neighbours are 2 S at 2.88 Å. Of the host's atoms, these have drawn together: S–S from 3.02 to 2.04 Å."}]}], "lowest_neutral_shapes_of_the_search": [{"method": "r²SCAN+rVV10, roughly, in the small cell", "above_the_lowest_eV": 0.0, "net_spin_μB": 0, "structure": "One S lies 1.10 Å inwards and 0.44 Å sideways from a site of S, with 1 S at 2.05 Å, 1 Ni at 2.27 Å and 2 Mo at 2.42 Å. One Ni lies 0.12 Å along the normal and 0.78 Å sideways from a site of Mo, with 5 S at 2.24 (×4) and 2.27 Å and 2 Mo at 2.75 Å. From it, that site's other neighbours are 1 S at 3.31 Å. Those two sites are 2.43 Å apart."}, {"method": "r²SCAN+rVV10, roughly, in the small cell", "above_the_lowest_eV": 0.08, "net_spin_μB": 2, "structure": "One Ni lies 0.23 Å along the normal and 0.58 Å sideways from a site of Mo, with 5 S at 2.23 (×2), 2.25 (×2) and 2.52 Å and 2 Mo at 2.88 Å. From it, that site's other neighbours are 1 S at 3.43 Å."}, {"method": "r²SCAN+rVV10, roughly, in the small cell", "above_the_lowest_eV": 0.12, "net_spin_μB": 2, "structure": "One Ni lies 0.74 Å sideways from a site of Mo, with 4 S at 2.22 Å and 2 Mo at 2.78 Å. From it, that site's other neighbours are 2 S at 3.22 and 3.28 Å."}, {"method": "r²SCAN+rVV10, roughly, in the small cell", "above_the_lowest_eV": 0.26, "net_spin_μB": 4, "structure": "One Ni lies 0.66 Å sideways from a site of Mo, with 4 S at 2.23 Å and 2 Mo at 2.83 Å. From it, that site's other neighbours are 2 S at 2.90 and 2.97 Å."}], "run_times": ["r²SCAN+rVV10 single point in our DFT code (48 atoms): 20 s on 4 vCPUs (AMD EPYC).", "r²SCAN+rVV10 rough relaxations of the search, up to eight in turn, in our DFT code, 23 runs (48 atoms): 54 to 1,155 s each on 4 vCPUs (AMD EPYC 9755).", "relaxations with a learned potential, and not DFT (48 atoms): 9 s on one shared H100.", "r²SCAN+rVV10 single point in our DFT code, 7 runs (108 atoms): 23 to 166 s each on 16 vCPUs (AMD EPYC, AMD EPYC 9755).", "r²SCAN+rVV10 relaxation in our DFT code, 28 runs (108 atoms): 96 to 404 s each on 16 vCPUs (AMD EPYC 9755, Intel Xeon 6975P-C).", "HSE06 single point in our DFT code (108 atoms): 11 s on one H200.", "HSE06 relaxation in our DFT code, 29 runs (108 atoms): 13 to 70 s each on one H100.", "HSE06 search for a lower electronic state in our DFT code, 6 runs (108 atoms): 61 to 121 s each on one H100.", "r²SCAN+rVV10 search for a lower electronic state in our DFT code, 6 runs (108 atoms): 491 to 1,553 s each on 16 vCPUs (AMD EPYC 9755).", "screened hybrid single point in our DFT code (108 atoms): 22 s on one H200.", "screened hybrid single point with a search for a lower electronic state in our DFT code, 5 runs (108 atoms): 81 to 123 s each on one H100.", "rev-vdW-DF2 single point in our DFT code (108 atoms): 31 s on 16 vCPUs (AMD EPYC).", "rev-vdW-DF2 relaxation with a search for a lower electronic state in our DFT code, 5 runs (108 atoms): 370 to 782 s each on 16 vCPUs (AMD EPYC 9755).", "r²SCAN+rVV10 spin–orbit single point in our DFT code (108 atoms): 16 s on one H200.", "r²SCAN+rVV10 spin–orbit single point with a search for a lower electronic state in our DFT code, 5 runs (108 atoms): 34 to 42 s each on one H100."]}